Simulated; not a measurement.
{"material": "amorphous Al₀.₅Si₀.₅O₀.₇N₀.₇ on GaN", "family": "amorphous insulators on GaN and silicon carbide", "design": {"channel": "GaN", "host": "Al", "guest": "Si", "share": 0.5, "nitrogen": 0.5}, "what": "one periodic stack of amorphous Al₀.₅Si₀.₅O₀.₇N₀.₇ and GaN(0001), with two interfaces", "formula": "Al29Ga120H18N165O43Si29", "method": "Quenched from the melt with the learned potential PET-MAD, and partly relaxed in r²SCAN with the channel's inner planes held. The barriers use this stack's line-up, HSE06 edges for the channel, and dielectric-dependent PBE0 edges for the vibrating glass. The channel is two mirrored halves, whose backs are capped with hydrogen and face each other across a gap.", "check_against_measurements": {"summary": "Barriers for holes were compared with 18 photoemission values from three groups, mostly of simple oxides on GaN. A change of insulator within one group's values was 0.63 eV off, against 1.03 eV for predicting no change, but among the metal oxides alone it was hardly better than predicting no change. Barriers for electrons failed the same check (1.6 eV off, no better than no change), and oxynitrides, the interface's own dipole and the other properties are unchecked.", "properties": {"barrier for holes": {"bar": "missed, with an error in a change of 0.63 eV, where 0.5 was allowed and predicting no change gives 1.03", "least_change_taken_as_resolved": "0.65 eV"}}, "failed": {"barrier for electrons": "an error in a change of 1.63 eV, against a bar of 0.50 and 1.60 for predicting no change"}}, "known_limit": "Against 12 measured cases on GaN and SiC, ten of this method's conduction edges were within about 0.8 eV, as often high as low. MgO's was about 3 eV too low, and that of an oxide of Al and Ti 1.5 eV too high. So a change in the barrier for electrons between insulators was no better than predicting none.", "caveats": ["By our own rule, a cell is partly crystallised if its cations' strongest Bragg peak is over half a perfect crystal's. Glassy ones have 0.15 to 0.4 of it, and some lie between.", "The hybrid's gaps of these glasses can miss those of real films by about 2 eV either way. Silica's is 9.9 eV against a measured 8.9 (Afanas'ev and Stesmans, 2000), and MgO's barriers on GaN are 2.3 eV for holes and 0.1 for electrons, against a measured 1.2 and 2.8 (Supardan and colleagues, 2019)."], "against_photoemission": "This very pair wasn't compared. In the check's Al₂O₃ on GaN, the insulator's conduction edge over the channel's valence edge is 0.13 eV above the median of 3 series of measurements (whose values span 0.8 eV), and the barrier for holes is within 0.1 eV of the median of 2 series of measurements (whose values span 0.8 eV). In the check's Al₀.₆₄Ti₀.₃₆O₁.₆₈ on GaN, the insulator's conduction edge over the channel's valence edge is 1.55 eV above one group's measured value, and the barrier for holes is 0.66 eV above one group's measured value. In the check's SiO₂ on GaN, the barrier for holes is within 0.1 eV of the median of 2 series of measurements (whose values span 1.2 eV). In the check's Si₃N₄ on GaN, the barrier for holes is 0.53 eV above one group's measured value. Nitrogen moves the valence edge, and this design may miss by another amount.", "quench_ps": 13.8, "partly_crystallised": false, "strongest_bragg_peak_of_the_cations": 0.278, "barriers_ev": {"electrons": 2.37, "holes": 0.334}, "r2scan_gap_at_one_k_point_ev": 1.139, "largest_force_left_ev_angstrom": 0.073, "structure_from_learned_potential": {"lattice_angstrom": [[9.567, 5.524, 0.0], [-9.567, 5.524, 0.0], [0.0, 0.0, 46.8]], "sites_fractional": [["Ga", 0.9957, 0.4988, 0.602], ["Ga", 0.1567, 0.8277, 0.6018], ["Ga", 0.9864, 0.9891, 0.5982], ["Ga", 0.1512, 0.325, 0.6013], ["Ga", 0.3293, 0.6627, 0.5985], ["Ga", 0.3242, 0.1696, 0.5963], ["Ga", 0.4907, 0.506, 0.6066], ["Ga", 0.6653, 0.8372, 0.5981], ["Ga", 0.4971, 0.9942, 0.5981], ["Ga", 0.6464, 0.3195, 0.5999], ["Ga", 0.8225, 0.66, 0.5964], ["Ga", 0.8217, 0.1705, 0.599], ["N", 0.1623, 0.6662, 0.5859], ["N", 0.3279, 0.9988, 0.5877], ["N", 0.1544, 0.1607, 0.5848], ["N", 0.3237, 0.4911, 0.5879], ["N", 0.4946, 0.8292, 0.5844], ["N", 0.491, 0.3407, 0.5873], ["N", 0.656, 0.6641, 0.5862], ["N", 0.8294, 0.0051, 0.5848], ["N", 0.6545, 0.1614, 0.5838], ["N", 0.8216, 0.4883, 0.5873], ["N", 0.9939, 0.8259, 0.5852], ["N", 0.9932, 0.3347, 0.5859], ["Ga", 0.1659, 0.6665, 0.5445], ["Ga", 0.3325, 0.999, 0.5445], ["Ga", 0.1644, 0.1665, 0.5436], ["Ga", 0.3329, 0.4981, 0.5453], ["Ga", 0.4994, 0.8327, 0.5433], ["Ga", 0.4999, 0.3362, 0.5448], ["Ga", 0.6637, 0.6655, 0.5443], ["Ga", 0.8331, 0.0012, 0.5436], ["Ga", 0.6658, 0.1663, 0.5431], ["Ga", 0.8327, 0.4973, 0.5447], ["Ga", 0.0004, 0.8327, 0.5437], ["Ga", 0.9998, 0.3341, 0.5445], ["N", 0.0, 0.5, 0.5303], ["N", 0.1667, 0.8333, 0.5303], ["N", 0.0, 0.0, 0.5303], ["N", 0.1667, 0.3333, 0.5303], ["N", 0.3333, 0.6667, 0.5303], ["N", 0.3333, 0.1667, 0.5303], ["N", 0.5, 0.5, 0.5303], ["N", 0.6667, 0.8333, 0.5303], ["N", 0.5, 0.0, 0.5303], ["N", 0.6667, 0.3333, 0.5303], ["N", 0.8333, 0.6667, 0.5303], ["N", 0.8333, 0.1667, 0.5303], ["Ga", 0.0, 0.5, 0.4885], ["Ga", 0.1667, 0.8333, 0.4885], ["Ga", 0.0, 0.0, 0.4885], ["Ga", 0.1667, 0.3333, 0.4885], ["Ga", 0.3333, 0.6667, 0.4885], ["Ga", 0.3333, 0.1667, 0.4885], ["Ga", 0.5, 0.5, 0.4885], ["Ga", 0.6667, 0.8333, 0.4885], ["Ga", 0.5, 0.0, 0.4885], ["Ga", 0.6667, 0.3333, 0.4885], ["Ga", 0.8333, 0.6667, 0.4885], ["Ga", 0.8333, 0.1667, 0.4885], ["N", 0.1667, 0.6667, 0.4749], ["N", 0.3333, 1.0, 0.4749], ["N", 0.1667, 0.1667, 0.4749], ["N", 0.3333, 0.5, 0.4749], ["N", 0.5, 0.8333, 0.4749], ["N", 0.5, 0.3333, 0.4749], ["N", 0.6667, 0.6667, 0.4749], ["N", 0.8333, 1.0, 0.4749], ["N", 0.6667, 0.1667, 0.4749], ["N", 0.8333, 0.5, 0.4749], ["N", 0.0, 0.8333, 0.4749], ["N", 1.0, 0.3333, 0.4749], ["Ga", 0.1667, 0.6667, 0.433], ["Ga", 0.3333, 1.0, 0.433], ["Ga", 0.1667, 0.1667, 0.433], ["Ga", 0.3333, 0.5, 0.433], ["Ga", 0.5, 0.8333, 0.433], ["Ga", 0.5, 0.3333, 0.433], ["Ga", 0.6667, 0.6667, 0.433], ["Ga", 0.8333, 1.0, 0.433], ["Ga", 0.6667, 0.1667, 0.433], ["Ga", 0.8333, 0.5, 0.433], ["Ga", 0.0, 0.8333, 0.433], ["Ga", 1.0, 0.3333, 0.433], ["N", 0.0, 0.5, 0.4194], ["N", 0.1667, 0.8333, 0.4194], ["N", 0.0, 0.0, 0.4194], ["N", 0.1667, 0.3333, 0.4194], ["N", 0.3333, 0.6667, 0.4194], ["N", 0.3333, 0.1667, 0.4194], ["N", 0.5, 0.5, 0.4194], ["N", 0.6667, 0.8333, 0.4194], ["N", 0.5, 0.0, 0.4194], ["N", 0.6667, 0.3333, 0.4194], ["N", 0.8333, 0.6667, 0.4194], ["N", 0.8333, 0.1667, 0.4194], ["Ga", 0.0, 0.5, 0.3775], ["Ga", 0.1667, 0.8333, 0.3775], ["Ga", 0.0, 0.0, 0.3775], ["Ga", 0.1667, 0.3333, 0.3775], ["Ga", 0.3333, 0.6667, 0.3775], ["Ga", 0.3333, 0.1667, 0.3775], ["Ga", 0.5, 0.5, 0.3775], ["Ga", 0.6667, 0.8333, 0.3775], ["Ga", 0.5, 0.0, 0.3775], ["Ga", 0.6667, 0.3333, 0.3775], ["Ga", 0.8333, 0.6667, 0.3775], ["Ga", 0.8333, 0.1667, 0.3775], ["N", 0.1667, 0.6667, 0.3639], ["N", 0.3333, 1.0, 0.3639], ["N", 0.1667, 0.1667, 0.3639], ["N", 0.3333, 0.5, 0.3639], ["N", 0.5, 0.8333, 0.3639], ["N", 0.5, 0.3333, 0.3639], ["N", 0.6667, 0.6667, 0.3639], ["N", 0.8333, 1.0, 0.3639], ["N", 0.6667, 0.1667, 0.3639], ["N", 0.8333, 0.5, 0.3639], ["N", 0.0, 0.8333, 0.3639], ["N", 1.0, 0.3333, 0.3639], ["H", 0.3333, 1.0, 0.3421], ["H", 0.1667, 0.1667, 0.3421], ["H", 0.3333, 0.5, 0.3421], ["H", 0.5, 0.8333, 0.3421], ["H", 0.6667, 0.6667, 0.3421], ["H", 0.6667, 0.1667, 0.3421], ["H", 0.8333, 0.5, 0.3421], ["H", 0.0, 0.8333, 0.3421], ["H", 1.0, 0.3333, 0.3421], ["Ga", 0.006, 0.4979, 0.002], ["Ga", 0.164, 0.8247, 0.9983], ["Ga", 0.01, 0.0049, 0.997], ["Ga", 0.171, 0.3334, 0.0027], ["Ga", 0.3378, 0.6695, 0.0035], ["Ga", 0.3396, 0.1641, 0.999], ["Ga", 0.5058, 0.5008, 0.004], ["Ga", 0.67, 0.8344, 0.0031], ["Ga", 0.5061, 0.0044, 0.9991], ["Ga", 0.674, 0.3354, 0.9955], ["Ga", 0.8367, 0.6708, 0.0015], ["Ga", 0.8389, 0.166, 0.0043], ["N", 0.1698, 0.6649, 0.015], ["N", 0.3326, 0.9927, 0.0125], ["N", 0.1752, 0.1684, 0.0134], ["N", 0.338, 0.5011, 0.015], ["N", 0.5047, 0.8385, 0.0146], ["N", 0.5077, 0.3334, 0.0128], ["N", 0.669, 0.6681, 0.0161], ["N", 0.8405, 0.9975, 0.0139], ["N", 0.6708, 0.1709, 0.0137], ["N", 0.8369, 0.5007, 0.0121], ["N", 0.0048, 0.8372, 0.0128], ["N", 0.0055, 0.3333, 0.0159], ["Ga", 0.1667, 0.6672, 0.0562], ["Ga", 0.3328, 0.9983, 0.0547], ["Ga", 0.1678, 0.1659, 0.0552], ["Ga", 0.3337, 0.5, 0.0566], ["Ga", 0.5009, 0.8351, 0.0562], ["Ga", 0.5013, 0.3321, 0.0551], ["Ga", 0.6672, 0.667, 0.057], ["Ga", 0.8354, 0.9993, 0.0559], ["Ga", 0.6662, 0.1677, 0.0553], ["Ga", 0.8324, 0.4989, 0.0549], ["Ga", 0.0014, 0.8349, 0.0549], ["Ga", 0.001, 0.3339, 0.0569], ["N", 0.0, 0.5, 0.0692], ["N", 0.1667, 0.8333, 0.0692], ["N", 0.0, 0.0, 0.0692], ["N", 0.1667, 0.3333, 0.0692], ["N", 0.3333, 0.6667, 0.0692], ["N", 0.3333, 0.1667, 0.0692], ["N", 0.5, 0.5, 0.0692], ["N", 0.6667, 0.8333, 0.0692], ["N", 0.5, 0.0, 0.0692], ["N", 0.6667, 0.3333, 0.0692], ["N", 0.8333, 0.6667, 0.0692], ["N", 0.8333, 0.1667, 0.0692], ["Ga", 0.0, 0.5, 0.111], ["Ga", 0.1667, 0.8333, 0.111], ["Ga", 0.0, 0.0, 0.111], ["Ga", 0.1667, 0.3333, 0.111], ["Ga", 0.3333, 0.6667, 0.111], ["Ga", 0.3333, 0.1667, 0.111], ["Ga", 0.5, 0.5, 0.111], ["Ga", 0.6667, 0.8333, 0.111], ["Ga", 0.5, 0.0, 0.111], ["Ga", 0.6667, 0.3333, 0.111], ["Ga", 0.8333, 0.6667, 0.111], ["Ga", 0.8333, 0.1667, 0.111], ["N", 0.1667, 0.6667, 0.1247], ["N", 0.3333, 1.0, 0.1247], ["N", 0.1667, 0.1667, 0.1247], ["N", 0.3333, 0.5, 0.1247], ["N", 0.5, 0.8333, 0.1247], ["N", 0.5, 0.3333, 0.1247], ["N", 0.6667, 0.6667, 0.1247], ["N", 0.8333, 1.0, 0.1247], ["N", 0.6667, 0.1667, 0.1247], ["N", 0.8333, 0.5, 0.1247], ["N", 0.0, 0.8333, 0.1247], ["N", 1.0, 0.3333, 0.1247], ["Ga", 0.1667, 0.6667, 0.1665], ["Ga", 0.3333, 1.0, 0.1665], ["Ga", 0.1667, 0.1667, 0.1665], ["Ga", 0.3333, 0.5, 0.1665], ["Ga", 0.5, 0.8333, 0.1665], ["Ga", 0.5, 0.3333, 0.1665], ["Ga", 0.6667, 0.6667, 0.1665], ["Ga", 0.8333, 1.0, 0.1665], ["Ga", 0.6667, 0.1667, 0.1665], ["Ga", 0.8333, 0.5, 0.1665], ["Ga", 0.0, 0.8333, 0.1665], ["Ga", 1.0, 0.3333, 0.1665], ["N", 0.0, 0.5, 0.1802], ["N", 0.1667, 0.8333, 0.1802], ["N", 0.0, 0.0, 0.1802], ["N", 0.1667, 0.3333, 0.1802], ["N", 0.3333, 0.6667, 0.1802], ["N", 0.3333, 0.1667, 0.1802], ["N", 0.5, 0.5, 0.1802], ["N", 0.6667, 0.8333, 0.1802], ["N", 0.5, 0.0, 0.1802], ["N", 0.6667, 0.3333, 0.1802], ["N", 0.8333, 0.6667, 0.1802], ["N", 0.8333, 0.1667, 0.1802], ["Ga", 0.0, 0.5, 0.222], ["Ga", 0.1667, 0.8333, 0.222], ["Ga", 0.0, 0.0, 0.222], ["Ga", 0.1667, 0.3333, 0.222], ["Ga", 0.3333, 0.6667, 0.222], ["Ga", 0.3333, 0.1667, 0.222], ["Ga", 0.5, 0.5, 0.222], ["Ga", 0.6667, 0.8333, 0.222], ["Ga", 0.5, 0.0, 0.222], ["Ga", 0.6667, 0.3333, 0.222], ["Ga", 0.8333, 0.6667, 0.222], ["Ga", 0.8333, 0.1667, 0.222], ["N", 0.1667, 0.6667, 0.2357], ["N", 0.3333, 1.0, 0.2357], ["N", 0.1667, 0.1667, 0.2357], ["N", 0.3333, 0.5, 0.2357], ["N", 0.5, 0.8333, 0.2357], ["N", 0.5, 0.3333, 0.2357], ["N", 0.6667, 0.6667, 0.2357], ["N", 0.8333, 1.0, 0.2357], ["N", 0.6667, 0.1667, 0.2357], ["N", 0.8333, 0.5, 0.2357], ["N", 0.0, 0.8333, 0.2357], ["N", 1.0, 0.3333, 0.2357], ["H", 0.3333, 1.0, 0.2575], ["H", 0.1667, 0.1667, 0.2575], ["H", 0.3333, 0.5, 0.2575], ["H", 0.5, 0.8333, 0.2575], ["H", 0.6667, 0.6667, 0.2575], ["H", 0.6667, 0.1667, 0.2575], ["H", 0.8333, 0.5, 0.2575], ["H", 0.0, 0.8333, 0.2575], ["H", 1.0, 0.3333, 0.2575], ["N", 0.1071, 0.266, 0.6404], ["Si", 0.2909, 0.1406, 0.7027], ["Al", 0.4274, 0.3553, 0.8417], ["N", 0.5337, 0.4804, 0.7668], ["Al", 0.9358, 0.2146, 0.6563], ["O", 0.6512, 0.2016, 0.8444], ["N", 0.0471, 0.2156, 0.9152], ["O", 0.3265, 0.3042, 0.8064], ["N", 0.8547, 0.2911, 0.9201], ["O", 0.4879, 0.6204, 0.8664], ["O", 0.295, 0.0102, 0.6847], ["N", 0.3727, 0.9577, 0.8203], ["N", 0.8429, 0.5249, 0.7819], ["Si", 0.1707, 0.829, 0.6857], ["Al", 0.1621, 0.197, 0.8311], ["N", 0.6694, 0.8698, 0.6377], ["Si", 0.0667, 0.0679, 0.9252], ["O", 0.2215, 0.0924, 0.7338], ["Si", 0.8912, 0.1419, 0.7972], ["Si", 0.0582, 0.62, 0.9414], ["Si", 0.6362, 0.1582, 0.6525], ["O", 0.5553, 0.2542, 0.7935], ["Al", 0.6113, 0.3436, 0.6978], ["O", 0.7257, 0.0182, 0.9151], ["O", 0.5967, 0.4904, 0.8423], ["N", 0.6233, 0.1858, 0.6876], ["O", 0.7393, 0.055, 0.8125], ["N", 0.8904, 0.0459, 0.7675], ["Al", 0.338, 0.5096, 0.951], ["O", 0.8265, 0.1278, 0.8638], ["Al", 0.3354, 0.5481, 0.8447], ["N", 0.2157, 0.1244, 0.9061], ["N", 0.2672, 0.6767, 0.8514], ["N", 0.7531, 0.7655, 0.6797], ["N", 0.2208, 0.7036, 0.6871], ["O", 0.3587, 0.4788, 0.9142], ["O", 0.5036, 0.7826, 0.6843], ["Al", 0.8617, 0.7348, 0.7063], ["Si", 0.858, 0.8877, 0.7549], ["Si", 0.7845, 0.3951, 0.9248], ["Si", 0.1025, 0.619, 0.8341], ["Al", 0.995, 0.8464, 0.8396], ["O", 0.1065, 0.5285, 0.8044], ["Si", 0.1245, 0.1255, 0.648], ["N", 0.7957, 0.2134, 0.6378], ["Si", 0.1075, 0.9222, 0.7452], ["Si", 0.6933, 0.0783, 0.8434], ["N", 0.1694, 0.83, 0.7258], ["N", 0.7205, 0.4901, 0.6761], ["N", 0.5011, 0.1474, 0.9079], ["O", 0.0218, 0.2014, 0.8177], ["N", 0.2901, 0.8912, 0.8796], ["Al", 0.2836, 0.7359, 0.8939], ["Al", 0.0831, 0.6362, 0.715], ["Si", 0.6758, 0.5995, 0.6597], ["Si", 0.2443, 0.8536, 0.7979], ["N", 0.0571, 0.4963, 0.7381], ["O", 0.7576, 0.1288, 0.7283], ["O", 0.4298, 0.2839, 0.6999], ["O", 0.8673, 0.1735, 0.9657], ["O", 0.7917, 0.6769, 0.9643], ["Al", 0.5865, 0.251, 0.8759], ["Al", 0.9616, 0.458, 0.7737], ["N", 0.5081, 0.5393, 0.6487], ["O", 0.1722, 0.6234, 0.9191], ["Si", 0.623, 0.1462, 0.7224], ["Si", 0.3779, 0.8774, 0.8506], ["Al", 0.6217, 0.9002, 0.8876], ["N", 0.8741, 0.72, 0.8723], ["O", 0.5066, 0.5337, 0.9631], ["O", 0.2697, 0.1279, 0.6367], ["N", 0.5353, 0.0128, 0.9577], ["Si", 0.8198, 0.9181, 0.6576], ["O", 0.4888, 0.0099, 0.7349], ["O", 0.6423, 0.2986, 0.7356], ["O", 0.7307, 0.8376, 0.8725], ["O", 0.7218, 0.4057, 0.8918], ["N", 0.5507, 0.9361, 0.8569], ["O", 0.0224, 0.4804, 0.9624], ["O", 0.0375, 0.2431, 0.7269], ["Si", 0.5077, 0.8316, 0.6505], ["Si", 0.5024, 0.1561, 0.9431], ["Si", 0.2677, 0.5924, 0.7852], ["O", 0.2446, 0.4609, 0.6998], ["Si", 0.9074, 0.6921, 0.7934], ["O", 0.9813, 0.5376, 0.857], ["N", 0.9889, 0.7043, 0.6884], ["Al", 0.4878, 0.1506, 0.8223], ["O", 0.1815, 0.3701, 0.9631], ["Si", 0.8119, 0.7921, 0.8959], ["O", 0.555, 0.2292, 0.6352], ["Si", 0.3812, 0.4438, 0.784], ["N", 0.3791, 0.5685, 0.807], ["O", 0.2403, 0.9528, 0.7722], ["N", 0.1967, 0.8361, 0.6434], ["N", 0.5009, 0.9848, 0.6428], ["N", 0.2922, 0.753, 0.7764], ["Al", 0.4008, 0.5635, 0.6791], ["O", 0.641, 0.8079, 0.9621], ["O", 0.3607, 0.6733, 0.9635], ["O", 0.927, 0.9193, 0.9145], ["N", 0.6854, 0.7851, 0.7445], ["N", 0.6561, 0.6687, 0.9149], ["Al", 0.7098, 0.667, 0.8455], ["O", 0.1578, 0.1383, 0.6842], ["Al", 0.8796, 0.1702, 0.8979], ["N", 0.6683, 0.303, 0.9538], ["O", 0.3808, 0.1575, 0.9615], ["N", 0.2642, 0.3544, 0.8576], ["Al", 0.8872, 0.569, 0.8834], ["N", 0.8712, 0.061, 0.6801], ["Si", 0.6117, 0.6033, 0.7409], ["N", 0.3491, 0.6836, 0.6395], ["Al", 0.0027, 0.0847, 0.7056], ["O", 0.8104, 0.6512, 0.6359], ["Al", 0.723, 0.1328, 0.9425], ["O", 0.1057, 0.0246, 0.8412], ["O", 0.0605, 0.0459, 0.9596], ["Al", 0.3481, 0.0198, 0.6464], ["N", 0.9083, 0.5679, 0.9232], ["N", 0.4648, 0.7644, 0.9091], ["Al", 0.6323, 0.7831, 0.7062], ["Al", 0.3304, 0.8837, 0.7472], ["N", 0.8977, 0.2734, 0.7765], ["N", 0.0838, 0.7518, 0.8167], ["Al", 0.2228, 0.2889, 0.8949], ["N", 0.4229, 0.2002, 0.8557], ["N", 0.8334, 0.7488, 0.8173], ["Al", 0.6494, 0.3926, 0.771], ["N", 0.9626, 0.9218, 0.7236], ["N", 0.9767, 0.9712, 0.6392], ["Si", 0.4931, 0.6269, 0.9004], ["Si", 0.6581, 0.6711, 0.9509], ["Al", 0.4977, 0.8318, 0.9466], ["O", 0.1168, 0.756, 0.9616], ["Si", 0.1954, 0.6753, 0.6514], ["Al", 0.3271, 0.0713, 0.8873], ["N", 0.0292, 0.5425, 0.6419], ["N", 0.2596, 0.4634, 0.7615], ["Si", 0.8912, 0.179, 0.7481], ["N", 0.9673, 0.829, 0.7692], ["Si", 0.1627, 0.4275, 0.7301], ["Al", 0.008, 0.3146, 0.9449], ["O", 0.5165, 0.593, 0.7116], ["O", 0.7475, 0.5954, 0.7299], ["Al", 0.8967, 0.577, 0.659]]}, "structure_after_r2scan": {"lattice_angstrom": [[9.567, 5.524, 0.0], [-9.567, 5.524, 0.0], [0.0, 0.0, 46.8]], "sites_fractional": [["Ga", 0.9998, 0.5029, 0.602], ["Ga", 0.1616, 0.832, 0.6019], ["Ga", 0.9902, 0.9919, 0.598], ["Ga", 0.1542, 0.3275, 0.6008], ["Ga", 0.3326, 0.6652, 0.5984], ["Ga", 0.3269, 0.1719, 0.596], ["Ga", 0.4947, 0.509, 0.6064], ["Ga", 0.6693, 0.8401, 0.5979], ["Ga", 0.5004, 0.9961, 0.5983], ["Ga", 0.6488, 0.321, 0.5999], ["Ga", 0.8259, 0.6627, 0.5963], ["Ga", 0.8249, 0.1737, 0.5988], ["N", 0.1661, 0.6699, 0.5858], ["N", 0.3318, 0.0018, 0.5872], ["N", 0.1573, 0.163, 0.5846], ["N", 0.3272, 0.494, 0.5877], ["N", 0.4981, 0.8317, 0.5843], ["N", 0.494, 0.3424, 0.5871], ["N", 0.6595, 0.6666, 0.586], ["N", 0.8332, 0.0081, 0.5847], ["N", 0.6569, 0.1632, 0.5837], ["N", 0.824, 0.4906, 0.5873], ["N", 0.9973, 0.8282, 0.5852], ["N", 0.9962, 0.3378, 0.5857], ["Ga", 0.1663, 0.667, 0.5445], ["Ga", 0.333, 0.9992, 0.5445], ["Ga", 0.1646, 0.1667, 0.5435], ["Ga", 0.3332, 0.4983, 0.5454], ["Ga", 0.4997, 0.8331, 0.5434], ["Ga", 0.5003, 0.3366, 0.5448], ["Ga", 0.664, 0.6657, 0.5444], ["Ga", 0.8335, 0.0016, 0.5437], ["Ga", 0.6658, 0.1663, 0.5431], ["Ga", 0.8327, 0.4974, 0.5449], ["Ga", 0.0008, 0.833, 0.5438], ["Ga", 0.0001, 0.3345, 0.5445], ["N", 0.0, 0.5, 0.5303], ["N", 0.1667, 0.8333, 0.5303], ["N", 0.0, 0.0, 0.5303], ["N", 0.1667, 0.3333, 0.5303], ["N", 0.3333, 0.6667, 0.5303], ["N", 0.3333, 0.1667, 0.5303], ["N", 0.5, 0.5, 0.5303], ["N", 0.6667, 0.8333, 0.5303], ["N", 0.5, 0.0, 0.5303], ["N", 0.6667, 0.3333, 0.5303], ["N", 0.8333, 0.6667, 0.5303], ["N", 0.8333, 0.1667, 0.5303], ["Ga", 0.0, 0.5, 0.4885], ["Ga", 0.1667, 0.8333, 0.4885], ["Ga", 0.0, 0.0, 0.4885], ["Ga", 0.1667, 0.3333, 0.4885], ["Ga", 0.3333, 0.6667, 0.4885], ["Ga", 0.3333, 0.1667, 0.4885], ["Ga", 0.5, 0.5, 0.4885], ["Ga", 0.6667, 0.8333, 0.4885], ["Ga", 0.5, 0.0, 0.4885], ["Ga", 0.6667, 0.3333, 0.4885], ["Ga", 0.8333, 0.6667, 0.4885], ["Ga", 0.8333, 0.1667, 0.4885], ["N", 0.1667, 0.6667, 0.4749], ["N", 0.3333, 1.0, 0.4749], ["N", 0.1667, 0.1667, 0.4749], ["N", 0.3333, 0.5, 0.4749], ["N", 0.5, 0.8333, 0.4749], ["N", 0.5, 0.3333, 0.4749], ["N", 0.6667, 0.6667, 0.4749], ["N", 0.8333, 1.0, 0.4749], ["N", 0.6667, 0.1667, 0.4749], ["N", 0.8333, 0.5, 0.4749], ["N", 0.0, 0.8333, 0.4749], ["N", 1.0, 0.3333, 0.4749], ["Ga", 0.1667, 0.6667, 0.433], ["Ga", 0.3333, 1.0, 0.433], ["Ga", 0.1667, 0.1667, 0.433], ["Ga", 0.3333, 0.5, 0.433], ["Ga", 0.5, 0.8333, 0.433], ["Ga", 0.5, 0.3333, 0.433], ["Ga", 0.6667, 0.6667, 0.433], ["Ga", 0.8333, 1.0, 0.433], ["Ga", 0.6667, 0.1667, 0.433], ["Ga", 0.8333, 0.5, 0.433], ["Ga", 0.0, 0.8333, 0.433], ["Ga", 1.0, 0.3333, 0.433], ["N", 0.0, 0.5, 0.4194], ["N", 0.1667, 0.8333, 0.4194], ["N", 0.0, 0.0, 0.4194], ["N", 0.1667, 0.3333, 0.4194], ["N", 0.3333, 0.6667, 0.4194], ["N", 0.3333, 0.1667, 0.4194], ["N", 0.5, 0.5, 0.4194], ["N", 0.6667, 0.8333, 0.4194], ["N", 0.5, 0.0, 0.4194], ["N", 0.6667, 0.3333, 0.4194], ["N", 0.8333, 0.6667, 0.4194], ["N", 0.8333, 0.1667, 0.4194], ["Ga", 0.0, 0.5, 0.3775], ["Ga", 0.1667, 0.8333, 0.3775], ["Ga", 0.0, 0.0, 0.3775], ["Ga", 0.1667, 0.3333, 0.3775], ["Ga", 0.3333, 0.6667, 0.3775], ["Ga", 0.3333, 0.1667, 0.3775], ["Ga", 0.5, 0.5, 0.3775], ["Ga", 0.6667, 0.8333, 0.3775], ["Ga", 0.5, 0.0, 0.3775], ["Ga", 0.6667, 0.3333, 0.3775], ["Ga", 0.8333, 0.6667, 0.3775], ["Ga", 0.8333, 0.1667, 0.3775], ["N", 0.1667, 0.6667, 0.3639], ["N", 0.3333, 1.0, 0.3639], ["N", 0.1667, 0.1667, 0.3639], ["N", 0.3333, 0.5, 0.3639], ["N", 0.5, 0.8333, 0.3639], ["N", 0.5, 0.3333, 0.3639], ["N", 0.6667, 0.6667, 0.3639], ["N", 0.8333, 1.0, 0.3639], ["N", 0.6667, 0.1667, 0.3639], ["N", 0.8333, 0.5, 0.3639], ["N", 0.0, 0.8333, 0.3639], ["N", 1.0, 0.3333, 0.3639], ["H", 0.3333, 1.0, 0.3421], ["H", 0.1667, 0.1667, 0.3421], ["H", 0.3333, 0.5, 0.3421], ["H", 0.5, 0.8333, 0.3421], ["H", 0.6667, 0.6667, 0.3421], ["H", 0.6667, 0.1667, 0.3421], ["H", 0.8333, 0.5, 0.3421], ["H", 0.0, 0.8333, 0.3421], ["H", 1.0, 0.3333, 0.3421], ["Ga", 0.0063, 0.4984, 0.0014], ["Ga", 0.1638, 0.8246, 0.9978], ["Ga", 0.0105, 0.0053, 0.9964], ["Ga", 0.171, 0.3338, 0.0021], ["Ga", 0.3384, 0.6702, 0.0028], ["Ga", 0.3396, 0.1637, 0.9984], ["Ga", 0.5057, 0.5009, 0.0033], ["Ga", 0.6704, 0.8342, 0.0025], ["Ga", 0.5064, 0.0046, 0.9985], ["Ga", 0.6743, 0.3347, 0.995], ["Ga", 0.8363, 0.6703, 0.0011], ["Ga", 0.8391, 0.1665, 0.0037], ["N", 0.1702, 0.6652, 0.0147], ["N", 0.3328, 0.9927, 0.0123], ["N", 0.1756, 0.1689, 0.0131], ["N", 0.3383, 0.5016, 0.0148], ["N", 0.5055, 0.8387, 0.0143], ["N", 0.5079, 0.3336, 0.0125], ["N", 0.6688, 0.6681, 0.0159], ["N", 0.8409, 0.9978, 0.0135], ["N", 0.671, 0.1707, 0.0136], ["N", 0.8372, 0.5006, 0.012], ["N", 0.0048, 0.8372, 0.0125], ["N", 0.0058, 0.334, 0.0156], ["Ga", 0.1668, 0.6672, 0.0559], ["Ga", 0.3328, 0.9982, 0.0544], ["Ga", 0.1679, 0.1661, 0.0549], ["Ga", 0.3337, 0.5, 0.0563], ["Ga", 0.5009, 0.8352, 0.0559], ["Ga", 0.5014, 0.3322, 0.0548], ["Ga", 0.6671, 0.667, 0.0567], ["Ga", 0.8354, 0.9993, 0.0555], ["Ga", 0.6661, 0.1676, 0.0551], ["Ga", 0.8325, 0.4989, 0.0546], ["Ga", 0.0013, 0.8349, 0.0546], ["Ga", 0.0011, 0.334, 0.0566], ["N", 0.0, 0.5, 0.0692], ["N", 0.1667, 0.8333, 0.0692], ["N", 0.0, 0.0, 0.0692], ["N", 0.1667, 0.3333, 0.0692], ["N", 0.3333, 0.6667, 0.0692], ["N", 0.3333, 0.1667, 0.0692], ["N", 0.5, 0.5, 0.0692], ["N", 0.6667, 0.8333, 0.0692], ["N", 0.5, 0.0, 0.0692], ["N", 0.6667, 0.3333, 0.0692], ["N", 0.8333, 0.6667, 0.0692], ["N", 0.8333, 0.1667, 0.0692], ["Ga", 0.0, 0.5, 0.111], ["Ga", 0.1667, 0.8333, 0.111], ["Ga", 0.0, 0.0, 0.111], ["Ga", 0.1667, 0.3333, 0.111], ["Ga", 0.3333, 0.6667, 0.111], ["Ga", 0.3333, 0.1667, 0.111], ["Ga", 0.5, 0.5, 0.111], ["Ga", 0.6667, 0.8333, 0.111], ["Ga", 0.5, 0.0, 0.111], ["Ga", 0.6667, 0.3333, 0.111], ["Ga", 0.8333, 0.6667, 0.111], ["Ga", 0.8333, 0.1667, 0.111], ["N", 0.1667, 0.6667, 0.1247], ["N", 0.3333, 1.0, 0.1247], ["N", 0.1667, 0.1667, 0.1247], ["N", 0.3333, 0.5, 0.1247], ["N", 0.5, 0.8333, 0.1247], ["N", 0.5, 0.3333, 0.1247], ["N", 0.6667, 0.6667, 0.1247], ["N", 0.8333, 1.0, 0.1247], ["N", 0.6667, 0.1667, 0.1247], ["N", 0.8333, 0.5, 0.1247], ["N", 0.0, 0.8333, 0.1247], ["N", 1.0, 0.3333, 0.1247], ["Ga", 0.1667, 0.6667, 0.1665], ["Ga", 0.3333, 1.0, 0.1665], ["Ga", 0.1667, 0.1667, 0.1665], ["Ga", 0.3333, 0.5, 0.1665], ["Ga", 0.5, 0.8333, 0.1665], ["Ga", 0.5, 0.3333, 0.1665], ["Ga", 0.6667, 0.6667, 0.1665], ["Ga", 0.8333, 1.0, 0.1665], ["Ga", 0.6667, 0.1667, 0.1665], ["Ga", 0.8333, 0.5, 0.1665], ["Ga", 0.0, 0.8333, 0.1665], ["Ga", 1.0, 0.3333, 0.1665], ["N", 0.0, 0.5, 0.1802], ["N", 0.1667, 0.8333, 0.1802], ["N", 0.0, 0.0, 0.1802], ["N", 0.1667, 0.3333, 0.1802], ["N", 0.3333, 0.6667, 0.1802], ["N", 0.3333, 0.1667, 0.1802], ["N", 0.5, 0.5, 0.1802], ["N", 0.6667, 0.8333, 0.1802], ["N", 0.5, 0.0, 0.1802], ["N", 0.6667, 0.3333, 0.1802], ["N", 0.8333, 0.6667, 0.1802], ["N", 0.8333, 0.1667, 0.1802], ["Ga", 0.0, 0.5, 0.222], ["Ga", 0.1667, 0.8333, 0.222], ["Ga", 0.0, 0.0, 0.222], ["Ga", 0.1667, 0.3333, 0.222], ["Ga", 0.3333, 0.6667, 0.222], ["Ga", 0.3333, 0.1667, 0.222], ["Ga", 0.5, 0.5, 0.222], ["Ga", 0.6667, 0.8333, 0.222], ["Ga", 0.5, 0.0, 0.222], ["Ga", 0.6667, 0.3333, 0.222], ["Ga", 0.8333, 0.6667, 0.222], ["Ga", 0.8333, 0.1667, 0.222], ["N", 0.1667, 0.6667, 0.2357], ["N", 0.3333, 1.0, 0.2357], ["N", 0.1667, 0.1667, 0.2357], ["N", 0.3333, 0.5, 0.2357], ["N", 0.5, 0.8333, 0.2357], ["N", 0.5, 0.3333, 0.2357], ["N", 0.6667, 0.6667, 0.2357], ["N", 0.8333, 1.0, 0.2357], ["N", 0.6667, 0.1667, 0.2357], ["N", 0.8333, 0.5, 0.2357], ["N", 0.0, 0.8333, 0.2357], ["N", 1.0, 0.3333, 0.2357], ["H", 0.3333, 1.0, 0.2575], ["H", 0.1667, 0.1667, 0.2575], ["H", 0.3333, 0.5, 0.2575], ["H", 0.5, 0.8333, 0.2575], ["H", 0.6667, 0.6667, 0.2575], ["H", 0.6667, 0.1667, 0.2575], ["H", 0.8333, 0.5, 0.2575], ["H", 0.0, 0.8333, 0.2575], ["H", 1.0, 0.3333, 0.2575], ["N", 0.1115, 0.2713, 0.6398], ["Si", 0.299, 0.1504, 0.7025], ["Al", 0.4288, 0.3584, 0.8413], ["N", 0.5375, 0.4844, 0.7663], ["Al", 0.941, 0.2211, 0.6559], ["O", 0.6533, 0.2042, 0.8441], ["N", 0.0478, 0.2165, 0.9148], ["O", 0.3274, 0.3085, 0.8057], ["N", 0.8571, 0.2938, 0.9193], ["O", 0.4869, 0.6207, 0.8659], ["O", 0.3018, 0.0201, 0.6842], ["N", 0.3751, 0.9619, 0.82], ["N", 0.8467, 0.5306, 0.7813], ["Si", 0.1785, 0.8391, 0.6853], ["Al", 0.1632, 0.2023, 0.83], ["N", 0.6765, 0.8749, 0.6373], ["Si", 0.0681, 0.0693, 0.9246], ["O", 0.2296, 0.1017, 0.7335], ["Si", 0.8932, 0.1491, 0.7967], ["Si", 0.0593, 0.6215, 0.9407], ["Si", 0.641, 0.1617, 0.6527], ["O", 0.5588, 0.2579, 0.7931], ["Al", 0.6201, 0.3518, 0.6981], ["O", 0.7251, 0.0209, 0.9149], ["O", 0.5982, 0.4932, 0.8411], ["N", 0.6276, 0.1913, 0.6874], ["O", 0.7402, 0.0612, 0.8115], ["N", 0.8961, 0.0535, 0.7671], ["Al", 0.3373, 0.5114, 0.9501], ["O", 0.8252, 0.1255, 0.8636], ["Al", 0.3355, 0.5504, 0.8442], ["N", 0.2158, 0.1254, 0.9052], ["N", 0.2676, 0.6797, 0.851], ["N", 0.7596, 0.7706, 0.6795], ["N", 0.2306, 0.7152, 0.6868], ["O", 0.359, 0.4809, 0.9136], ["O", 0.5101, 0.7859, 0.6839], ["Al", 0.8694, 0.7428, 0.7067], ["Si", 0.866, 0.8955, 0.7546], ["Si", 0.7868, 0.3974, 0.9241], ["Si", 0.104, 0.6232, 0.8334], ["Al", 0.9963, 0.8514, 0.8387], ["O", 0.1099, 0.5348, 0.8036], ["Si", 0.1304, 0.1323, 0.648], ["N", 0.8004, 0.2202, 0.6373], ["Si", 0.1155, 0.9308, 0.7449], ["Si", 0.694, 0.0802, 0.8428], ["N", 0.1791, 0.8409, 0.7251], ["N", 0.726, 0.4919, 0.6745], ["N", 0.503, 0.1498, 0.9074], ["O", 0.0224, 0.2085, 0.8175], ["N", 0.2909, 0.8934, 0.879], ["Al", 0.2835, 0.7372, 0.893], ["Al", 0.0926, 0.6472, 0.7148], ["Si", 0.682, 0.6042, 0.6594], ["Si", 0.2471, 0.8589, 0.7976], ["N", 0.0605, 0.5027, 0.7369], ["O", 0.7657, 0.1358, 0.7272], ["O", 0.4382, 0.2934, 0.6994], ["O", 0.8679, 0.1762, 0.9653], ["O", 0.79, 0.6731, 0.9639], ["Al", 0.5881, 0.2541, 0.8753], ["Al", 0.9654, 0.4648, 0.7728], ["N", 0.5149, 0.5467, 0.6482], ["O", 0.1731, 0.6241, 0.9185], ["Si", 0.6298, 0.1525, 0.7222], ["Si", 0.3798, 0.8811, 0.8501], ["Al", 0.6247, 0.9044, 0.8869], ["N", 0.8754, 0.7223, 0.8713], ["O", 0.5054, 0.5335, 0.9626], ["O", 0.2743, 0.1337, 0.6361], ["N", 0.5361, 0.0133, 0.9572], ["Si", 0.8265, 0.9231, 0.6575], ["O", 0.496, 0.0162, 0.7347], ["O", 0.6504, 0.3051, 0.7354], ["O", 0.7309, 0.8391, 0.8722], ["O", 0.7235, 0.408, 0.8912], ["N", 0.5519, 0.9372, 0.856], ["O", 0.0224, 0.4818, 0.9619], ["O", 0.0437, 0.2509, 0.7264], ["Si", 0.5144, 0.8353, 0.6503], ["Si", 0.5029, 0.1559, 0.9425], ["Si", 0.2716, 0.5986, 0.7849], ["O", 0.2501, 0.4668, 0.6993], ["Si", 0.9117, 0.6978, 0.7927], ["O", 0.9808, 0.5392, 0.856], ["N", 0.9961, 0.7129, 0.6882], ["Al", 0.4903, 0.1546, 0.8218], ["O", 0.1816, 0.3716, 0.9627], ["Si", 0.8126, 0.7934, 0.8951], ["O", 0.5526, 0.2251, 0.6349], ["Si", 0.385, 0.4497, 0.7836], ["N", 0.3816, 0.5731, 0.8066], ["O", 0.2454, 0.96, 0.7719], ["N", 0.2071, 0.8462, 0.6429], ["N", 0.5079, 0.9881, 0.6425], ["N", 0.2946, 0.7588, 0.7759], ["Al", 0.4082, 0.5683, 0.6793], ["O", 0.6422, 0.8074, 0.9617], ["O", 0.3624, 0.6755, 0.9629], ["O", 0.9278, 0.9209, 0.9138], ["N", 0.6944, 0.7902, 0.7436], ["N", 0.6562, 0.6684, 0.9143], ["Al", 0.7142, 0.668, 0.8442], ["O", 0.166, 0.1482, 0.684], ["Al", 0.8799, 0.1704, 0.8975], ["N", 0.6704, 0.302, 0.9533], ["O", 0.3811, 0.1562, 0.9611], ["N", 0.2648, 0.3567, 0.8569], ["Al", 0.8884, 0.5712, 0.8826], ["N", 0.8789, 0.0676, 0.6794], ["Si", 0.6179, 0.6078, 0.7407], ["N", 0.3556, 0.6892, 0.639], ["Al", 0.0102, 0.0936, 0.7054], ["O", 0.8176, 0.6596, 0.6357], ["Al", 0.7243, 0.1376, 0.9421], ["O", 0.1076, 0.0292, 0.8394], ["O", 0.0614, 0.0465, 0.9592], ["Al", 0.3597, 0.0319, 0.6464], ["N", 0.9103, 0.5701, 0.9225], ["N", 0.4662, 0.7669, 0.9084], ["Al", 0.6381, 0.7868, 0.7061], ["Al", 0.3371, 0.8915, 0.7471], ["N", 0.9017, 0.2805, 0.7757], ["N", 0.0855, 0.7565, 0.8161], ["Al", 0.2233, 0.29, 0.8942], ["N", 0.4251, 0.2034, 0.8553], ["N", 0.8359, 0.7551, 0.8162], ["Al", 0.654, 0.3977, 0.7711], ["N", 0.9713, 0.9306, 0.7231], ["N", 0.9834, 0.9772, 0.6389], ["Si", 0.4935, 0.6287, 0.8997], ["Si", 0.658, 0.6699, 0.9503], ["Al", 0.5003, 0.8337, 0.9458], ["O", 0.1196, 0.7582, 0.961], ["Si", 0.2041, 0.6842, 0.6513], ["Al", 0.3283, 0.0732, 0.8868], ["N", 0.0368, 0.5523, 0.6414], ["N", 0.2653, 0.4715, 0.7608], ["Si", 0.8974, 0.1867, 0.7476], ["N", 0.9734, 0.8333, 0.7682], ["Si", 0.1682, 0.4356, 0.7296], ["Al", 0.0085, 0.3159, 0.9443], ["O", 0.5226, 0.5976, 0.7113], ["O", 0.751, 0.5971, 0.7286], ["Al", 0.9043, 0.585, 0.659]]}, "definitions": "The barrier for holes is the channel's valence edge less the insulator's, and that for electrons is the insulator's conduction edge less the channel's. By our own rule, the glass's valence edge passes over one filled level for every 20 anions, which in oxides usually puts it 0.2 to 0.7 eV under the highest, and with nitrogen can put it further. Its conduction edge passes over up to as many empty levels that are spread over fewer than ten atoms.", "run_times": ["r²SCAN and HSE06 on the channel's crystal (4 atoms): 11 s on 16 vCPUs (Intel Xeon).", "melt, quench and vibrations of the glass with PET-MAD, 6 runs (125 atoms): 3,149 to 3,242 s each on 4 vCPUs (AMD EPYC).", "r²SCAN relaxation of the glass in the DFT code, 6 runs (125 atoms): 119 to 479 s each on 16 vCPUs (AMD EPYC).", "levels of the glass in the DFT code, once with HSE06 and twice with dielectric-dependent PBE0, 6 runs (125 atoms): 176 to 347 s each on 16 vCPUs (AMD EPYC, Intel Xeon).", "melt and quench of the insulator on the channel with PET-MAD, 10 runs (314 atoms): 801 to 1,731 s each on 16 vCPUs (AMD EPYC, Intel Xeon).", "r²SCAN relaxation of the stack in the DFT code, 10 runs (404 atoms): 348 to 858 s each on 16 vCPUs (AMD EPYC)."]}